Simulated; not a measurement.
{"material": "amorphous Si₆₈B₁₇La₁₅ oxynitride with 60% N", "nominal_atomic_percent": {"B": 7.04, "La": 6.21, "N": 35.16, "O": 23.44, "Si": 28.15}, "how_its_cells_were_made": "The learned potential PET-MAD-S 1.6 cooled 6 melts of about 100 atoms (starting temperature 3800 to 4200 K) at 110 to 120 K/ps, with its pressure corrected to DFT's, to 45% of their starting temperature, and then to 300 K in a few ps. VASP, in r²SCAN+rVV10 without spin, then relaxed each glass's atoms and volume at 0 K. Springs kept the hot anions from pairing. So fast a quench leaves more disorder than a real glass has, and the composition may really crystallise or unmix.", "caution": "Some of these results are doubtful; see the notes after them.", "cell": "Number 1 of 6. One cell's values scatter about the glass's.", "atoms_in_the_cell": {"B": 7, "La": 6, "N": 35, "O": 23, "Si": 28}, "structure": {"method": "A learned potential's quench, last relaxed in r²SCAN+rVV10 by our DFT code.", "cubic_cell_side_angstrom": 10.562, "positions_angstrom": {"B": [[9.99, 5.33, 5.18], [9.78, 6.49, 10.33], [9.41, 3.23, 6.78], [1.14, 4.35, 3.0], [4.68, 9.1, 9.15], [1.94, 0.32, 1.75], [1.98, 6.49, 3.37]], "La": [[0.19, 9.5, 10.17], [4.05, 9.03, 1.63], [7.42, 7.65, 7.55], [8.38, 3.66, 2.17], [6.49, 1.2, 7.57], [3.6, 8.0, 6.4]], "N": [[3.97, 5.43, 0.06], [2.81, 7.11, 8.49], [5.43, 7.95, 4.91], [4.91, 6.94, 2.24], [6.63, 5.2, 0.6], [7.27, 2.29, 0.22], [9.07, 0.61, 9.02], [10.37, 2.88, 7.87], [6.8, 3.79, 4.22], [10.02, 8.03, 3.17], [0.46, 3.15, 2.5], [10.2, 4.19, 5.97], [8.64, 6.71, 9.5], [1.68, 9.46, 2.04], [6.72, 0.97, 5.19], [1.29, 0.69, 8.92], [3.97, 2.64, 4.33], [4.0, 1.46, 7.79], [8.27, 8.28, 5.38], [2.89, 7.16, 4.01], [3.1, 1.05, 1.96], [0.67, 9.04, 5.07], [7.27, 5.55, 6.33], [8.14, 2.67, 6.59], [6.91, 9.46, 3.03], [9.27, 6.06, 1.15], [2.35, 3.52, 6.51], [5.79, 1.57, 2.59], [0.41, 8.38, 7.84], [1.02, 5.78, 2.63], [5.91, 10.4, 0.49], [8.96, 2.29, 3.92], [4.91, 2.83, 0.05], [9.2, 5.35, 3.94], [5.35, 6.21, 8.06]], "O": [[0.51, 6.91, 10.08], [6.75, 3.94, 8.66], [4.82, 4.24, 2.35], [8.57, 10.56, 0.95], [3.28, 3.93, 8.74], [1.98, 4.28, 4.04], [3.53, 9.87, 9.39], [7.35, 8.06, 0.83], [5.13, 3.64, 6.81], [2.01, 3.37, 0.31], [10.51, 6.56, 5.54], [0.82, 5.44, 8.02], [0.94, 0.92, 0.99], [4.68, 5.34, 4.64], [4.78, 7.96, 9.99], [5.47, 9.28, 8.05], [2.42, 10.02, 6.9], [4.52, 10.48, 3.94], [10.41, 0.29, 3.26], [1.31, 1.83, 4.67], [10.4, 0.34, 6.74], [9.8, 2.53, 0.31], [7.12, 6.56, 3.61]], "Si": [[10.43, 1.22, 8.14], [9.87, 7.97, 4.94], [7.52, 5.35, 4.68], [6.18, 0.28, 3.78], [7.69, 2.36, 5.0], [4.13, 1.37, 3.19], [2.81, 0.38, 8.28], [0.84, 4.07, 7.19], [10.53, 1.83, 3.72], [7.75, 6.54, 0.38], [4.61, 6.82, 3.89], [3.49, 3.8, 10.32], [8.67, 1.33, 10.46], [2.4, 2.99, 4.92], [1.15, 6.96, 8.48], [0.79, 9.59, 6.68], [5.06, 5.55, 1.38], [5.78, 1.5, 0.86], [9.95, 6.42, 2.68], [7.0, 8.13, 4.24], [3.71, 3.06, 7.45], [6.12, 4.87, 7.38], [0.78, 2.53, 0.93], [5.09, 3.92, 3.94], [7.21, 9.62, 1.31], [4.17, 6.52, 9.25], [0.56, 9.38, 3.33], [6.4, 3.7, 10.2]]}}, "density": {"method": "The volume that VASP's r²SCAN+rVV10 gave after the learned potential's quench.", "known_error": "It was 4% from the measured density (root mean square) in 45 oxide glasses and dense films.", "g_per_cm3": 3.6}, "thermal_conductivity": {"method": "Calculated by the harmonic theory of Allen and Feldman, in r²SCAN+rVV10 without spin, by our plane-wave PAW DFT code. That relaxed the cell's atoms again at its volume, to 0.003 eV/Å, and found its force constants by perturbation theory, at 500 eV and Γ. They were interpolated to 4×4×4 wavevectors, with the long-ranged forces of the Born charges. A mode's diffusivity sums its couplings to the others by the heat flux, and we gave that sum's delta function a Gaussian's standard deviation of 1.7 meV, which is four spacings of the lower half of the modes. The modes have Bose–Einstein statistics, and the structure is frozen at every temperature. Anharmonicity, the long free paths of sound waves, any electrons' heat and a film's interfaces are left out.", "known_error": "It usually reads low, and it failed its check on films. For about 55 bulk oxide glasses at room temperature, it gave a median 0.8 of the measured value, and 0.65 to 1.1 for eight in ten. About a quarter of those were measured as diffusivities, which we multiplied by our own heat capacities. For 19 oxide and nitride films the median was 0.8 too, but that range was 0.5 to 1.6, and it predicted the changes between one laboratory's films no better than assuming none. In–Zn and In–Ga–Zn oxides read 0.45 to 0.75, and no oxide of Hf or Zr could be checked. Other temperatures are nearly unchecked, and the cold values can be much lower still, as Si₃N₄'s was at 100 K.", "at_300_k_w_per_m_k": 0.904, "along_x_y_and_z_at_300_k_w_per_m_k": [0.925, 1.02, 0.764], "by_temperature_w_per_m_k": {"100 K": 0.357, "150 K": 0.552, "200 K": 0.702, "250 K": 0.817, "300 K": 0.904, "400 K": 1.02, "500 K": 1.1, "600 K": 1.15}}, "dielectric_response": {"method": "Perturbation theory in r²SCAN+rVV10 by our DFT code, on a shifted 2×2×2 mesh, with the ions' part from the harmonic modes at Γ. One soft mode can dominate that part in a cell.", "known_error": "These weren't themselves checked against measurements. In 356 oxide cells both constants were a median 2% above those of a method in VASP, whose static constant erred by about 25% against measured oxides. That one was 1.6 to 1.8 times too high for five of nine films with much La or Zr, and only 0.4 to 0.6 of the four highest measured constants, those of Nb₂O₅, SrTa₂O₆, LaLuO₃ and a bismuth borate.", "electronic_dielectric_constant": 3.77, "static_dielectric_constant": 9.75, "mean_born_charges_e": {"B": 2.1, "La": 3.93, "N": -2.41, "O": -2.0, "Si": 3.29}}, "notes_on_the_results": {"caution": ["In this cell, as last relaxed in r²SCAN+rVV10 by our DFT code, boron has only two neighbours within 2 Å at 1 of 7 sites. The learned potential's fast quench often leaves such atoms, which a real glass needn't have. In r²SCAN+rVV10, cells with them typically have a harmonic mode at 1,800 to 2,100 cm⁻¹, which cells without them lack."]}, "run_times": ["r²SCAN+rVV10 relaxation, perturbation theory with a field and Allen–Feldman sums in our DFT code (99 atoms): 347 s on 16 vCPUs (AMD EPYC)."]}